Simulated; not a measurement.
{"formula": "ScGa2MoO6", "space_group": "C2/c", "property": "effective masses", "method": {"name": "r²SCAN+U without spin–orbit coupling or phonons, as the bare bands' conductivity masses, averaged over each edge's carriers at 300 K", "program": "The DFT code and BoltzTraP2 26.3.1"}, "notes": ["A carrier's mass is the harmonic mean over directions.", "The distance to the next band is the least at one k-point, among the states within 0.1 eV of the edge.", "The moments are held in their order, which a real crystal may have lost at 300 K. Another order, even of nearly the same energy, can halve or double a heavy mass.", "These masses can depend strongly on the U, and with the same U two codes differed by a quarter in one of our tests. Real carriers in such a crystal may hop as small polarons, which are left out.", "Coordinates of k are in the reciprocal axes of the conventional cell.", "The remaining notes are on the crystal's structure and ground state.", "The gap in r²SCAN+U may be too narrow, but a U on Mo or W can also open a gap in a crystal that is really a metal.", "r²SCAN+U can choose the wrong magnetic order, or give one to a crystal that really has none."], "caution": "Some of these results are doubtful; see the notes after them.", "values": {"electron_mass_mₑ": 0.47, "electron_masses_by_direction_mₑ": {"at 8° from the normal to the bc plane": 0.43, "along b": 0.45, "at 8° from c": 0.52}, "electron_density_of_states_mass_mₑ": 0.45, "effective_density_of_conduction_states_at_300_K_per_cm3": 7.7e+18, "conduction_bottom_at": "Γ", "distance_to_the_next_conduction_band_of_its_spin_eV": 0.91, "hole_mass_mₑ": 5.5, "hole_masses_by_direction_mₑ": {"at 3° from c": 4.6, "at 3° from the normal to the bc plane": 5.9, "along b": 6.2}, "hole_density_of_states_mass_mₑ": 4.5, "effective_density_of_valence_states_at_300_K_per_cm3": 2.4e+20, "valence_top_at": "zone-boundary point k = (1, 0, −0.5)", "distance_to_the_next_valence_band_of_its_spin_eV": 0.36}, "structure": {"cell": {"a": 9.707, "b": 9.162, "c": 5.419, "beta": 100.09}, "sites": [["Sc", "4e", 0, 0.0979, 0.25], ["Ga", "8f", 0.1907, 0.4101, 0.3021], ["Mo", "4e", 0, 0.729, 0.25], ["O", "8f", 0.1135, 0.0892, 0.6226], ["O", "8f", 0.1161, 0.2536, 0.1195], ["O", "8f", 0.1355, 0.4249, 0.6126]], "relaxed_in": "r²SCAN+U (U = 2.7 eV on Mo)", "starting_structure": "a calculated one from the Alexandria database"}, "ground_state": {"method": "r²SCAN+U", "program": "dft", "energy_above_hull_meV_per_atom": 13, "magnetic_order": "antiferromagnetic"}, "notes_on_the_results": {"on_the_method": {"known_error": "We have no test on magnets or on bands as narrow as its holes', whose masses depend strongly on the functional and the U, and whose real carriers often hop as small polarons."}}, "run_times": {"this_property": ["r²SCAN+U single point with band energies, 5 runs (20 atoms, 180 k-points, spin-polarised): from 34 s (bands at 76 k-points) to 73 s (bands at 320 k-points) on 16 vCPUs (AMD EPYC), summing to 4.8 min.", "BoltzTraP2, band interpolation and Boltzmann transport (20 atoms, 8 bands, 409 irreducible k-points): 7 s on 4 vCPUs (AMD EPYC).", "Together these used 77 vCPU-minutes."]}}